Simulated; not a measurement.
{"formula": "SrCu2As2", "space_group": "I4/mmm", "property": "Bader charges", "method": {"name": "r²SCAN, with Bader's analysis of the density", "program": "our DFT code", "known_error": "In our tests on over 100 crystals, our DFT code's and VASP's mean charges of an element differed by 0.01 e in the median, and by about 0.3 e at most, in perchlorates, where our DFT code's match a calculation with all the electrons."}, "notes": ["A Bader charge is not an oxidation state: in a salt it's usually smaller, and in an alloy it also counts how the atoms share the space.", "Our own script averages the atoms' charges, and gives any maximum of the density on a bond between two like atoms of a non-metal or metalloid to those atoms.", "Electrons between the atoms, as in an electride, count as an atom's unless the density has a maximum there.", "The remaining notes are on the crystal's structure and ground state.", "A real form can lie above another if it is made at high pressure or temperature. DFT can also misrank two forms, as r²SCAN puts rutile above anatase, and hcp Co above bcc."], "caution": "The crystal's structure or ground state is in some doubt; see the notes after the results.", "structure": {"cell": {"a": 4.193, "c": 10.779}, "sites": [["Sr", "2a", 0, 0, 0], ["Cu", "4d", 0, 0.5, 0.25], ["As", "4e", 0, 0, 0.3704]], "relaxed_in": "r²SCAN", "starting_structure": "a calculated one from the Materials Project"}, "values": {"mean_charges_e": {"Sr": 1.43, "Cu": 0.13, "As": -0.84}, "mean_basin_volumes_Å3": {"Sr": 18.3, "Cu": 14.2, "As": 24.0}}, "ground_state": {"method": "r²SCAN", "program": "our DFT code", "energy_above_hull_meV_per_atom": 11, "magnetic_order": "none"}, "notes_on_the_results": {"notes": ["The remaining notes are on the crystal's structure and ground state.", "The crystal lies 11 meV per atom above another structure of this formula, one built by analogy with a form of SrCu₂Sb₂, in space group P4/nmm."]}, "run_times": {"this_property": ["Our DFT code, r²SCAN single point with Bader charges (5 atoms, 864 k-points): 6 s on 4 vCPUs (AMD EPYC)."]}}